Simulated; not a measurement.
{"formula": "Sr2BiIrO6", "space_group": "R-3", "property": "orbital make-up of the electronic states", "method": {"name": "r²SCAN, with Löwdin's projections of the states", "program": "our DFT code", "known_error": "In our tests on 61 crystals, our DFT code and VASP agreed within 0.05 eV on a centre and 1 point on a share nine times in ten, but another choice of orbitals often changes a share by 10 to 60% of itself, and typically moves a centre by 0.1 eV, or by 0.3 for an early metal's d and 0.7 for a metal's p."}, "notes": ["Our DFT code projects the states on free atoms' orbitals, made orthogonal by Löwdin's method, and our own script averages over energy, so counts and shares are approximate.", "A shell's centre is the mean energy of the middle 80% of its filled states, over all its element's atoms, and its marks are the means around their 10% and 90% points. Its count includes its share of the bonds, so a formally empty shell has one too.", "What a shell has below the lowest energy that is counted, as in the 2s bands of N, O and F, is left out, so its count can be short.", "Energies are from the valence-band top, and states are counted down to −12 eV, or −17 for Bi 6s. A shell may have gaps between its marks, so its centre is a mean and needn't be a level. Weight in a distant band can pull a mark far out, and the centre too.", "The shares of the highest filled and the lowest empty state are means over any states that are degenerate with them. Those within 0.3 eV can differ, since a flatter band nearby can outweigh that state.", "The rest of the states lies in shells that aren't named, such as most elements' outer s, or in no orbital, as between the atoms. Most metals' empty p shells aren't projected on, so their neighbours' counts and shares take in part of that weight.", "The empty d shell of Sr is projected on for the shares, and not for the counts.", "The d shell of Sr is wide enough to take in part of the neighbours' states, so its weight in the filled states can be too high.", "These states are calculated without spin–orbit coupling, which would split Bi 6p and Ir 5d, and could mix or swap the make-up of the band edges.", "The remaining notes are on the crystal's structure and ground state.", "With spin–orbit coupling a gap in r²SCAN is usually too narrow, so it needn't be nearer the real one than the gap without.", "The magnetic orders were compared without spin–orbit coupling, which is strong on Ir, and can change which is lowest.", "r²SCAN can choose the wrong magnetic order, or give one to a crystal that really has none."], "caution": "The crystal's structure or ground state is in some doubt; see the notes after the results.", "values": {"filled_shells": {"Bi 6s": {"electrons_per_atom": 1.7, "centre_eV": -8.99, "lower_mark_eV": -11.0, "upper_mark_eV": -1.2}, "Bi 6p": {"electrons_per_atom": 1.3, "centre_eV": -5.28, "lower_mark_eV": -7.1, "upper_mark_eV": -2.3}, "Ir 5d": {"electrons_per_atom": 6.4, "centre_eV": -4.42, "lower_mark_eV": -6.8, "upper_mark_eV": -0.4}, "O 2p": {"electrons_per_atom": 5.1, "centre_eV": -3.6, "lower_mark_eV": -6.4, "upper_mark_eV": -1.6}}, "shares_within_0.3_eV_of_the_valence_band_top_percent": {"Ir 5d": 51, "O 2p": 41, "Sr 4d": 3, "Bi 6p": 2, "the rest": 3}, "shares_within_0.3_eV_of_the_conduction_band_bottom_percent": {"Ir 5d": 54, "O 2p": 38, "Sr 4d": 2, "Bi 6p": 2, "Bi 6s": 1, "the rest": 3}, "shares_of_the_highest_filled_state_percent": {"Ir 5d": 50, "O 2p": 45, "Sr 4d": 3, "the rest": 2}, "shares_of_the_lowest_empty_state_percent": {"Ir 5d": 59, "O 2p": 32, "Bi 6p": 3, "Sr 4d": 2, "the rest": 3}}, "structure": {"cell": {"a": 5.995, "c": 13.779}, "sites": [["Sr", "6c", 0, 0, 0.2599], ["Bi", "3a", 0, 0, 0], ["Ir", "3b", 0, 0, 0.5], ["O", "18f", 0.0343, 0.432, 0.2475]], "relaxed_in": "r²SCAN", "starting_structure": "a calculated one, made by putting other elements into a structure from the Materials Project or the Crystallography Open Database and relaxing it with the learned potential PET-OMat"}, "ground_state": {"method": "r²SCAN", "program": "our DFT code", "energy_above_hull_meV_per_atom": 52, "magnetic_order": "antiferromagnetic"}, "notes_on_the_results": {"notes": ["The remaining notes are on the crystal's structure and ground state.", "Without a U, the gap in r²SCAN of a compound with moments on an open d shell can be several times too narrow."]}, "run_times": {"this_property": ["Our DFT code, r²SCAN single point with density of states, 2 runs (20 atoms, 6×6×6 k-mesh, 11×11×11 k-mesh for the density of states, spin-polarised): 1.9 min each on 16 vCPUs (AMD EPYC).", "Of these, the runs added for the analysis of the shells (methods run: r²SCAN) used 30 vCPU-minutes.", "Of these, the runs added for the analysis of the band edges (methods run: r²SCAN) used 30 vCPU-minutes.", "A calculation may also rest on runs that weren't added for it."]}}